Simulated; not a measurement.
{"formula": "ZrTiMoPd", "space_group": "F-43m", "property": "orbital make-up of the electronic states", "method": {"name": "r²SCAN, with Löwdin's projections of the states", "program": "our DFT code", "known_error": "In our tests on 61 crystals, our DFT code and VASP agreed within 0.05 eV on a centre and 1 point on a share nine times in ten, but another choice of orbitals often changes a share by 10 to 60% of itself, and typically moves a centre by 0.1 eV, or by 0.3 for an early metal's d and 0.7 for a metal's p."}, "notes": ["Our DFT code projects the states on free atoms' orbitals, made orthogonal by Löwdin's method, and our own script averages over energy, so counts and shares are approximate.", "A shell's centre is the mean energy of the middle 80% of its filled states, over all its element's atoms, and its marks are the means around their 10% and 90% points. Its count includes its share of the bonds, so a formally empty shell has one too.", "Energies are from the Fermi level, and states are counted down to −12 eV, or −17 for Zr 4d, Ti 3d and Mo 4d. A shell may have gaps between its marks, so its centre is a mean and needn't be a level. Weight in a distant band can pull a mark far out, and the centre too.", "Densities of states are of both spins, and are converged to about 5%, except beside narrow peaks and in dips. Those at the Fermi level are averaged over about 0.1 eV, so beside a steep edge they take in its tail.", "The rest of the states lies in shells that aren't named, such as most elements' outer s, or in no orbital, as between the atoms. Most metals' empty p shells aren't projected on, so their neighbours' counts and shares take in part of that weight."], "structure": {"cell": {"a": 6.463}, "sites": [["Zr", "4a", 0, 0, 0], ["Ti", "4b", 0.5, 0.5, 0.5], ["Mo", "4c", 0.25, 0.25, 0.25], ["Pd", "4d", 0.75, 0.75, 0.75]], "relaxed_in": "r²SCAN", "starting_structure": "a calculated one from the Alexandria database"}, "values": {"filled_shells": {"Zr 4d": {"electrons_per_atom": 3.0, "centre_eV": -2.35, "lower_mark_eV": -4.5, "upper_mark_eV": -0.7}, "Ti 3d": {"electrons_per_atom": 2.7, "centre_eV": -1.7, "lower_mark_eV": -4.2, "upper_mark_eV": -0.4}, "Mo 4d": {"electrons_per_atom": 5.6, "centre_eV": -1.54, "lower_mark_eV": -3.8, "upper_mark_eV": -0.7}, "Pd 4d": {"electrons_per_atom": 9.1, "centre_eV": -4.09, "lower_mark_eV": -4.7, "upper_mark_eV": -2.5}}, "states_at_the_fermi_level_per_eV_per_atom": 0.44, "mean_states_per_eV_per_atom_in_ranges_from_the_fermi_level": {"−1.5 to 0 eV": 1.29, "−0.3 to 0 eV": 0.45, "0 to 0.3 eV": 0.46, "0 to 1.5 eV": 0.86}, "shares_at_the_fermi_level_percent": {"Ti 3d": 30, "Zr 4d": 19, "Mo 4d": 16, "Pd 4d": 16, "the rest": 19}, "states_at_the_fermi_level_per_eV_per_atom_of_its_element": {"Zr 4d": 0.33, "Ti 3d": 0.52, "Mo 4d": 0.29, "Pd 4d": 0.28}}, "ground_state": {"method": "r²SCAN", "program": "our DFT code", "energy_above_hull_meV_per_atom": 81, "magnetic_order": "none"}, "notes_on_the_results": {"notes": ["Within 1.5 eV of the Fermi level the density of states, per eV and atom and averaged over about 0.1 eV, is highest (2.53) at −1.25 eV. It stays above half of that from −1.48 to −0.83 eV. Within 1.5 eV of the Fermi level it is lowest (0.39) at +1.20 eV."]}, "run_times": {"this_property": ["Our DFT code, r²SCAN single point with density of states (4 atoms, 10×10×10 k-mesh, 18×18×18 k-mesh for the density of states): 43 s on 4 vCPUs (Intel Xeon)."]}}